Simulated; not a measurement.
{"material": "amorphous Sr₀.₇Al₀.₃O₁.₁₅ on GaN", "family": "amorphous insulators on GaN and silicon carbide", "design": {"channel": "GaN", "host": "Sr", "guest": "Al", "share": 0.3, "nitrogen": 0}, "what": "one periodic stack of amorphous Sr₀.₇Al₀.₃O₁.₁₅ and GaN(0001), with two interfaces", "formula": "Al16Ga120Sr37H18N120O70", "method": "Quenched from the melt with the learned potential PET-MAD, and partly relaxed in r²SCAN with the channel's inner planes held. The barriers use this stack's line-up, HSE06 edges for the channel, and dielectric-dependent PBE0 edges for the vibrating glass. The channel is two mirrored halves, whose backs are capped with hydrogen and face each other across a gap.", "check_against_measurements": {"summary": "Barriers for holes were compared with 18 photoemission values from three groups, mostly of simple oxides on GaN. A change of insulator within one group's values was 0.63 eV off, against 1.03 eV for predicting no change, but among the metal oxides alone it was hardly better than predicting no change. Barriers for electrons failed the same check (1.6 eV off, no better than no change), and oxynitrides, the interface's own dipole and the other properties are unchecked.", "properties": {"barrier for holes": {"bar": "missed, with an error in a change of 0.63 eV, where 0.5 was allowed and predicting no change gives 1.03", "least_change_taken_as_resolved": "0.65 eV"}}, "failed": {"barrier for electrons": "an error in a change of 1.63 eV, against a bar of 0.50 and 1.60 for predicting no change"}}, "known_limit": "Against 12 measured cases on GaN and SiC, ten of this method's conduction edges were within about 0.8 eV, as often high as low. MgO's was about 3 eV too low, and that of an oxide of Al and Ti 1.5 eV too high. So a change in the barrier for electrons between insulators was no better than predicting none.", "caveats": ["By our own rule, a cell is partly crystallised if its cations' strongest Bragg peak is over half a perfect crystal's. Glassy ones have 0.15 to 0.4 of it, and some lie between.", "The hybrid's gaps of these glasses can miss those of real films by about 2 eV either way. Silica's is 9.9 eV against a measured 8.9 (Afanas'ev and Stesmans, 2000), and MgO's barriers on GaN are 2.3 eV for holes and 0.1 for electrons, against a measured 1.2 and 2.8 (Supardan and colleagues, 2019)."], "quench_ps": 13.8, "partly_crystallised": false, "strongest_bragg_peak_of_the_cations": 0.151, "barriers_ev": {"electrons": 1.051, "holes": 1.078}, "r2scan_gap_at_one_k_point_ev": 2.117, "largest_force_left_ev_angstrom": 0.102, "structure_from_learned_potential": {"lattice_angstrom": [[9.567, 5.524, 0.0], [-9.567, 5.524, 0.0], [0.0, 0.0, 50.011]], "sites_fractional": [["Ga", 0.9962, 0.5019, 0.5581], ["Ga", 0.1668, 0.834, 0.5621], ["Ga", 0.9988, 0.0017, 0.5522], ["Ga", 0.1659, 0.3383, 0.5637], ["Ga", 0.3329, 0.6678, 0.5598], ["Ga", 0.3367, 0.1677, 0.5626], ["Ga", 0.5, 0.5001, 0.5637], ["Ga", 0.6641, 0.8305, 0.5606], ["Ga", 0.5047, 0.0012, 0.561], ["Ga", 0.6669, 0.3344, 0.5614], ["Ga", 0.8302, 0.6691, 0.56], ["Ga", 0.8347, 0.169, 0.5597], ["N", 0.1646, 0.669, 0.5474], ["N", 0.3343, 0.9988, 0.5492], ["N", 0.168, 0.1703, 0.5489], ["N", 0.3327, 0.499, 0.5488], ["N", 0.5001, 0.8337, 0.5476], ["N", 0.4996, 0.3338, 0.5488], ["N", 0.6637, 0.6662, 0.5479], ["N", 0.8309, 0.9993, 0.5467], ["N", 0.6678, 0.1692, 0.5477], ["N", 0.8305, 0.5023, 0.547], ["N", 0.0018, 0.8351, 0.548], ["N", 0.0009, 0.336, 0.548], ["Ga", 0.1669, 0.6673, 0.5087], ["Ga", 0.3337, 0.9999, 0.5098], ["Ga", 0.1701, 0.1703, 0.5088], ["Ga", 0.3339, 0.4997, 0.5098], ["Ga", 0.4998, 0.8335, 0.5089], ["Ga", 0.5005, 0.3342, 0.5099], ["Ga", 0.6652, 0.6658, 0.5092], ["Ga", 0.8305, 0.9995, 0.5077], ["Ga", 0.6663, 0.1674, 0.509], ["Ga", 0.8322, 0.4995, 0.5086], ["Ga", 0.0005, 0.831, 0.5082], ["Ga", 0.0009, 0.3336, 0.509], ["N", 0.0, 0.5, 0.4963], ["N", 0.1667, 0.8333, 0.4963], ["N", 0.0, 0.0, 0.4963], ["N", 0.1667, 0.3333, 0.4963], ["N", 0.3333, 0.6667, 0.4963], ["N", 0.3333, 0.1667, 0.4963], ["N", 0.5, 0.5, 0.4963], ["N", 0.6667, 0.8333, 0.4963], ["N", 0.5, 0.0, 0.4963], ["N", 0.6667, 0.3333, 0.4963], ["N", 0.8333, 0.6667, 0.4963], ["N", 0.8333, 0.1667, 0.4963], ["Ga", 0.0, 0.5, 0.4572], ["Ga", 0.1667, 0.8333, 0.4572], ["Ga", 0.0, 0.0, 0.4572], ["Ga", 0.1667, 0.3333, 0.4572], ["Ga", 0.3333, 0.6667, 0.4572], ["Ga", 0.3333, 0.1667, 0.4572], ["Ga", 0.5, 0.5, 0.4572], ["Ga", 0.6667, 0.8333, 0.4572], ["Ga", 0.5, 0.0, 0.4572], ["Ga", 0.6667, 0.3333, 0.4572], ["Ga", 0.8333, 0.6667, 0.4572], ["Ga", 0.8333, 0.1667, 0.4572], ["N", 0.1667, 0.6667, 0.4444], ["N", 0.3333, 1.0, 0.4444], ["N", 0.1667, 0.1667, 0.4444], ["N", 0.3333, 0.5, 0.4444], ["N", 0.5, 0.8333, 0.4444], ["N", 0.5, 0.3333, 0.4444], ["N", 0.6667, 0.6667, 0.4444], ["N", 0.8333, 1.0, 0.4444], ["N", 0.6667, 0.1667, 0.4444], ["N", 0.8333, 0.5, 0.4444], ["N", 0.0, 0.8333, 0.4444], ["N", 1.0, 0.3333, 0.4444], ["Ga", 0.1667, 0.6667, 0.4052], ["Ga", 0.3333, 1.0, 0.4052], ["Ga", 0.1667, 0.1667, 0.4052], ["Ga", 0.3333, 0.5, 0.4052], ["Ga", 0.5, 0.8333, 0.4052], ["Ga", 0.5, 0.3333, 0.4052], ["Ga", 0.6667, 0.6667, 0.4052], ["Ga", 0.8333, 1.0, 0.4052], ["Ga", 0.6667, 0.1667, 0.4052], ["Ga", 0.8333, 0.5, 0.4052], ["Ga", 0.0, 0.8333, 0.4052], ["Ga", 1.0, 0.3333, 0.4052], ["N", 0.0, 0.5, 0.3924], ["N", 0.1667, 0.8333, 0.3924], ["N", 0.0, 0.0, 0.3924], ["N", 0.1667, 0.3333, 0.3924], ["N", 0.3333, 0.6667, 0.3924], ["N", 0.3333, 0.1667, 0.3924], ["N", 0.5, 0.5, 0.3924], ["N", 0.6667, 0.8333, 0.3924], ["N", 0.5, 0.0, 0.3924], ["N", 0.6667, 0.3333, 0.3924], ["N", 0.8333, 0.6667, 0.3924], ["N", 0.8333, 0.1667, 0.3924], ["Ga", 0.0, 0.5, 0.3533], ["Ga", 0.1667, 0.8333, 0.3533], ["Ga", 0.0, 0.0, 0.3533], ["Ga", 0.1667, 0.3333, 0.3533], ["Ga", 0.3333, 0.6667, 0.3533], ["Ga", 0.3333, 0.1667, 0.3533], ["Ga", 0.5, 0.5, 0.3533], ["Ga", 0.6667, 0.8333, 0.3533], ["Ga", 0.5, 0.0, 0.3533], ["Ga", 0.6667, 0.3333, 0.3533], ["Ga", 0.8333, 0.6667, 0.3533], ["Ga", 0.8333, 0.1667, 0.3533], ["N", 0.1667, 0.6667, 0.3405], ["N", 0.3333, 1.0, 0.3405], ["N", 0.1667, 0.1667, 0.3405], ["N", 0.3333, 0.5, 0.3405], ["N", 0.5, 0.8333, 0.3405], ["N", 0.5, 0.3333, 0.3405], ["N", 0.6667, 0.6667, 0.3405], ["N", 0.8333, 1.0, 0.3405], ["N", 0.6667, 0.1667, 0.3405], ["N", 0.8333, 0.5, 0.3405], ["N", 0.0, 0.8333, 0.3405], ["N", 1.0, 0.3333, 0.3405], ["H", 0.3333, 1.0, 0.3201], ["H", 0.1667, 0.1667, 0.3201], ["H", 0.3333, 0.5, 0.3201], ["H", 0.5, 0.8333, 0.3201], ["H", 0.6667, 0.6667, 0.3201], ["H", 0.6667, 0.1667, 0.3201], ["H", 0.8333, 0.5, 0.3201], ["H", 0.0, 0.8333, 0.3201], ["H", 1.0, 0.3333, 0.3201], ["Ga", 0.9999, 0.4985, 0.9995], ["Ga", 0.1706, 0.8325, 0.0011], ["Ga", 0.999, 0.9966, 0.001], ["Ga", 0.1647, 0.332, 0.0005], ["Ga", 0.3359, 0.6638, 0.9981], ["Ga", 0.3318, 0.1645, 0.9998], ["Ga", 0.5006, 0.4973, 0.0015], ["Ga", 0.6673, 0.8339, 0.9997], ["Ga", 0.5001, 0.9991, 0.9968], ["Ga", 0.6672, 0.3324, 0.9981], ["Ga", 0.8345, 0.6657, 0.0017], ["Ga", 0.833, 0.1649, 0.0001], ["N", 0.1682, 0.6633, 0.0124], ["N", 0.3358, 0.0005, 0.0125], ["N", 0.1648, 0.1632, 0.0131], ["N", 0.3332, 0.4975, 0.0129], ["N", 0.5005, 0.8333, 0.0117], ["N", 0.5006, 0.3293, 0.0124], ["N", 0.6683, 0.6679, 0.0134], ["N", 0.8341, 0.9989, 0.0125], ["N", 0.6651, 0.1651, 0.0121], ["N", 0.8324, 0.4984, 0.0125], ["N", 0.0009, 0.8324, 0.0134], ["N", 0.9991, 0.3326, 0.0132], ["Ga", 0.1671, 0.6656, 0.0515], ["Ga", 0.3347, 0.0005, 0.0515], ["Ga", 0.1668, 0.1664, 0.052], ["Ga", 0.3332, 0.5002, 0.0518], ["Ga", 0.4997, 0.8337, 0.051], ["Ga", 0.5006, 0.3325, 0.0517], ["Ga", 0.6669, 0.6673, 0.0522], ["Ga", 0.8332, 0.9999, 0.0519], ["Ga", 0.6657, 0.1661, 0.0511], ["Ga", 0.833, 0.499, 0.0517], ["Ga", 0.0004, 0.8335, 0.0523], ["Ga", 0.9999, 0.3333, 0.0519], ["N", 0.0, 0.5, 0.0647], ["N", 0.1667, 0.8333, 0.0647], ["N", 0.0, 0.0, 0.0647], ["N", 0.1667, 0.3333, 0.0647], ["N", 0.3333, 0.6667, 0.0647], ["N", 0.3333, 0.1667, 0.0647], ["N", 0.5, 0.5, 0.0647], ["N", 0.6667, 0.8333, 0.0647], ["N", 0.5, 0.0, 0.0647], ["N", 0.6667, 0.3333, 0.0647], ["N", 0.8333, 0.6667, 0.0647], ["N", 0.8333, 0.1667, 0.0647], ["Ga", 0.0, 0.5, 0.1039], ["Ga", 0.1667, 0.8333, 0.1039], ["Ga", 0.0, 0.0, 0.1039], ["Ga", 0.1667, 0.3333, 0.1039], ["Ga", 0.3333, 0.6667, 0.1039], ["Ga", 0.3333, 0.1667, 0.1039], ["Ga", 0.5, 0.5, 0.1039], ["Ga", 0.6667, 0.8333, 0.1039], ["Ga", 0.5, 0.0, 0.1039], ["Ga", 0.6667, 0.3333, 0.1039], ["Ga", 0.8333, 0.6667, 0.1039], ["Ga", 0.8333, 0.1667, 0.1039], ["N", 0.1667, 0.6667, 0.1167], ["N", 0.3333, 1.0, 0.1167], ["N", 0.1667, 0.1667, 0.1167], ["N", 0.3333, 0.5, 0.1167], ["N", 0.5, 0.8333, 0.1167], ["N", 0.5, 0.3333, 0.1167], ["N", 0.6667, 0.6667, 0.1167], ["N", 0.8333, 1.0, 0.1167], ["N", 0.6667, 0.1667, 0.1167], ["N", 0.8333, 0.5, 0.1167], ["N", 0.0, 0.8333, 0.1167], ["N", 1.0, 0.3333, 0.1167], ["Ga", 0.1667, 0.6667, 0.1558], ["Ga", 0.3333, 1.0, 0.1558], ["Ga", 0.1667, 0.1667, 0.1558], ["Ga", 0.3333, 0.5, 0.1558], ["Ga", 0.5, 0.8333, 0.1558], ["Ga", 0.5, 0.3333, 0.1558], ["Ga", 0.6667, 0.6667, 0.1558], ["Ga", 0.8333, 1.0, 0.1558], ["Ga", 0.6667, 0.1667, 0.1558], ["Ga", 0.8333, 0.5, 0.1558], ["Ga", 0.0, 0.8333, 0.1558], ["Ga", 1.0, 0.3333, 0.1558], ["N", 0.0, 0.5, 0.1686], ["N", 0.1667, 0.8333, 0.1686], ["N", 0.0, 0.0, 0.1686], ["N", 0.1667, 0.3333, 0.1686], ["N", 0.3333, 0.6667, 0.1686], ["N", 0.3333, 0.1667, 0.1686], ["N", 0.5, 0.5, 0.1686], ["N", 0.6667, 0.8333, 0.1686], ["N", 0.5, 0.0, 0.1686], ["N", 0.6667, 0.3333, 0.1686], ["N", 0.8333, 0.6667, 0.1686], ["N", 0.8333, 0.1667, 0.1686], ["Ga", 0.0, 0.5, 0.2077], ["Ga", 0.1667, 0.8333, 0.2077], ["Ga", 0.0, 0.0, 0.2077], ["Ga", 0.1667, 0.3333, 0.2077], ["Ga", 0.3333, 0.6667, 0.2077], ["Ga", 0.3333, 0.1667, 0.2077], ["Ga", 0.5, 0.5, 0.2077], ["Ga", 0.6667, 0.8333, 0.2077], ["Ga", 0.5, 0.0, 0.2077], ["Ga", 0.6667, 0.3333, 0.2077], ["Ga", 0.8333, 0.6667, 0.2077], ["Ga", 0.8333, 0.1667, 0.2077], ["N", 0.1667, 0.6667, 0.2205], ["N", 0.3333, 1.0, 0.2205], ["N", 0.1667, 0.1667, 0.2205], ["N", 0.3333, 0.5, 0.2205], ["N", 0.5, 0.8333, 0.2205], ["N", 0.5, 0.3333, 0.2205], ["N", 0.6667, 0.6667, 0.2205], ["N", 0.8333, 1.0, 0.2205], ["N", 0.6667, 0.1667, 0.2205], ["N", 0.8333, 0.5, 0.2205], ["N", 0.0, 0.8333, 0.2205], ["N", 1.0, 0.3333, 0.2205], ["H", 0.3333, 1.0, 0.2409], ["H", 0.1667, 0.1667, 0.2409], ["H", 0.3333, 0.5, 0.2409], ["H", 0.5, 0.8333, 0.2409], ["H", 0.6667, 0.6667, 0.2409], ["H", 0.6667, 0.1667, 0.2409], ["H", 0.8333, 0.5, 0.2409], ["H", 0.0, 0.8333, 0.2409], ["H", 1.0, 0.3333, 0.2409], ["O", 0.6076, 0.1829, 0.8363], ["Sr", 0.4848, 0.9145, 0.7667], ["O", 0.7015, 0.2373, 0.7822], ["Sr", 0.5076, 0.3286, 0.6305], ["O", 0.5322, 0.5145, 0.9656], ["O", 0.3032, 0.47, 0.6989], ["O", 0.5571, 0.6676, 0.7557], ["O", 0.5045, 0.5066, 0.5997], ["O", 0.8408, 0.3084, 0.9163], ["Sr", 0.8896, 0.437, 0.7618], ["Sr", 0.9491, 0.3292, 0.627], ["O", 0.6426, 0.6331, 0.9193], ["O", 0.1331, 0.1816, 0.9178], ["O", 0.2584, 0.0882, 0.7115], ["O", 0.8714, 0.8019, 0.8615], ["O", 0.3059, 0.6681, 0.5957], ["Sr", 0.5285, 0.65, 0.8071], ["O", 0.1478, 0.327, 0.5999], ["O", 0.5382, 0.0095, 0.5974], ["O", 0.0917, 0.1104, 0.7976], ["Sr", 0.1489, 0.3126, 0.8255], ["Al", 0.8679, 0.7263, 0.7739], ["Sr", 0.1567, 0.6528, 0.936], ["O", 0.4893, 0.9959, 0.9604], ["Sr", 0.5129, 0.8365, 0.934], ["O", 0.0007, 0.208, 0.7382], ["Sr", 0.8671, 0.0786, 0.9235], ["Al", 0.2946, 0.5519, 0.8739], ["Sr", 0.1877, 0.6418, 0.8236], ["Al", 0.8366, 0.3202, 0.951], ["Sr", 0.2402, 0.6629, 0.6896], ["O", 0.9364, 0.8634, 0.7499], ["Sr", 0.2025, 0.1692, 0.755], ["Sr", 0.1072, 0.1033, 0.6193], ["Al", 0.8307, 0.5214, 0.6089], ["O", 0.3459, 0.0458, 0.7698], ["Al", 0.4811, 0.5612, 0.6881], ["O", 0.3003, 0.7486, 0.7365], ["O", 0.4516, 0.3623, 0.7543], ["O", 0.8071, 0.7887, 0.8004], ["O", 0.5714, 0.4751, 0.8247], ["O", 0.3084, 0.9077, 0.6731], ["Sr", 0.3268, 0.5128, 0.6263], ["Sr", 0.1139, 0.9113, 0.8783], ["O", 0.6068, 0.5491, 0.7102], ["O", 0.6792, 0.9548, 0.8882], ["O", 0.2729, 0.1283, 0.6537], ["Sr", 0.305, 0.5425, 0.7481], ["Al", 0.6723, 0.668, 0.9533], ["O", 0.1573, 0.8135, 0.5998], ["O", 0.687, 0.0126, 0.7377], ["O", 0.6343, 0.9667, 0.8085], ["O", 0.7728, 0.4684, 0.8713], ["O", 0.8315, 0.17, 0.9635], ["Al", 0.229, 0.2235, 0.8875], ["Al", 0.8649, 0.037, 0.6604], ["O", 0.3369, 0.6529, 0.9617], ["Al", 0.1584, 0.1604, 0.9518], ["O", 0.1473, 0.8217, 0.9652], ["O", 0.6769, 0.8516, 0.5969], ["O", 0.3291, 0.1527, 0.5985], ["Al", 0.7107, 0.1548, 0.8125], ["Sr", 0.8231, 0.6177, 0.8329], ["Sr", 0.883, 0.9918, 0.8399], ["O", 0.9885, 0.5228, 0.5959], ["Sr", 0.8694, 0.3214, 0.8688], ["Al", 0.5864, 0.531, 0.746], ["O", 0.8396, 0.6919, 0.9633], ["Sr", 0.3487, 0.4721, 0.9348], ["O", 0.3285, 0.6441, 0.9043], ["Al", 0.3373, 0.0789, 0.6813], ["Al", 0.6855, 0.0041, 0.609], ["O", 0.348, 0.1605, 0.8921], ["Sr", 0.1614, 0.9382, 0.8045], ["Sr", 0.1478, 0.2244, 0.6919], ["O", 0.7131, 0.0199, 0.6437], ["O", 0.0171, 0.1958, 0.6522], ["Sr", 0.5213, 0.202, 0.7329], ["O", 0.1501, 0.6076, 0.6419], ["O", 0.4157, 0.675, 0.8497], ["O", 0.3274, 0.4077, 0.8804], ["O", 0.8849, 0.214, 0.823], ["O", 0.5005, 0.5072, 0.6563], ["O", 0.8369, 0.6709, 0.5963], ["O", 0.5224, 0.1843, 0.6838], ["Sr", 0.8082, 0.544, 0.916], ["O", 0.0151, 0.9909, 0.961], ["O", 0.9001, 0.9018, 0.653], ["Sr", 0.4813, 0.1667, 0.9354], ["O", 0.7974, 0.2974, 0.72], ["Sr", 0.5701, 0.9789, 0.6849], ["O", 0.2427, 0.8653, 0.8417], ["O", 0.1255, 0.4773, 0.8591], ["O", 0.2665, 0.5219, 0.7947], ["O", 0.8169, 0.527, 0.6434], ["Sr", 0.5211, 0.2828, 0.7962], ["Sr", 0.0303, 0.7672, 0.6585], ["O", 0.1585, 0.3076, 0.9643], ["O", 0.8343, 0.0623, 0.6938], ["Sr", 0.6363, 0.7225, 0.8784], ["Sr", 0.1412, 0.8388, 0.7327], ["O", 0.1101, 0.1312, 0.8615], ["O", 0.3131, 0.1701, 0.9626], ["O", 0.017, 0.7753, 0.9185], ["O", 0.7471, 0.5569, 0.7593], ["O", 0.5283, 0.7408, 0.686], ["Sr", 0.5328, 0.3288, 0.8626], ["Al", 0.8369, 0.1606, 0.7231], ["Sr", 0.7716, 0.4657, 0.6912], ["Sr", 0.4901, 0.9347, 0.8541], ["Sr", 0.6929, 0.7043, 0.6301], ["Sr", 0.3545, 0.9817, 0.6243], ["O", 0.9985, 0.6881, 0.787], ["O", 0.978, 0.4791, 0.9626], ["Sr", 0.8613, 0.0184, 0.7767], ["Sr", 0.7313, 0.8216, 0.7185], ["Al", 0.1546, 0.6563, 0.6089], ["O", 0.6969, 0.3584, 0.5977], ["Al", 0.0083, 0.8281, 0.951], ["O", 0.8356, 0.1469, 0.5956], ["O", 0.6873, 0.3337, 0.9606], ["O", 0.0055, 0.6598, 0.6993], ["O", 0.6806, 0.8257, 0.9623]]}, "structure_after_r2scan": {"lattice_angstrom": [[9.567, 5.524, 0.0], [-9.567, 5.524, 0.0], [0.0, 0.0, 50.011]], "sites_fractional": [["Ga", 0.9969, 0.5013, 0.5583], ["Ga", 0.1679, 0.8336, 0.5622], ["Ga", 0.9994, 0.0016, 0.5522], ["Ga", 0.1664, 0.3374, 0.5639], ["Ga", 0.3342, 0.6674, 0.56], ["Ga", 0.3379, 0.1675, 0.5629], ["Ga", 0.5009, 0.4998, 0.5639], ["Ga", 0.6654, 0.8306, 0.561], ["Ga", 0.5061, 0.0009, 0.5614], ["Ga", 0.6677, 0.3337, 0.5616], ["Ga", 0.8311, 0.6685, 0.5606], ["Ga", 0.8356, 0.169, 0.5602], ["N", 0.1654, 0.6685, 0.5475], ["N", 0.3355, 0.9985, 0.5494], ["N", 0.1691, 0.17, 0.5491], ["N", 0.3336, 0.4987, 0.549], ["N", 0.5012, 0.8334, 0.5478], ["N", 0.5009, 0.3337, 0.549], ["N", 0.6653, 0.6664, 0.5482], ["N", 0.8315, 0.9995, 0.5468], ["N", 0.6688, 0.169, 0.5479], ["N", 0.8314, 0.5022, 0.5472], ["N", 0.0025, 0.8345, 0.5483], ["N", 0.0016, 0.3358, 0.5482], ["Ga", 0.167, 0.6672, 0.5089], ["Ga", 0.3341, 0.9999, 0.51], ["Ga", 0.1704, 0.1706, 0.509], ["Ga", 0.334, 0.4997, 0.51], ["Ga", 0.4999, 0.8335, 0.5091], ["Ga", 0.5007, 0.3343, 0.51], ["Ga", 0.6653, 0.6658, 0.5095], ["Ga", 0.8304, 0.9996, 0.5079], ["Ga", 0.6664, 0.1674, 0.5092], ["Ga", 0.8322, 0.4995, 0.5088], ["Ga", 0.0005, 0.8308, 0.5084], ["Ga", 0.0009, 0.3336, 0.5092], ["N", 0.0, 0.5, 0.4963], ["N", 0.1667, 0.8333, 0.4963], ["N", 0.0, 0.0, 0.4963], ["N", 0.1667, 0.3333, 0.4963], ["N", 0.3333, 0.6667, 0.4963], ["N", 0.3333, 0.1667, 0.4963], ["N", 0.5, 0.5, 0.4963], ["N", 0.6667, 0.8333, 0.4963], ["N", 0.5, 0.0, 0.4963], ["N", 0.6667, 0.3333, 0.4963], ["N", 0.8333, 0.6667, 0.4963], ["N", 0.8333, 0.1667, 0.4963], ["Ga", 0.0, 0.5, 0.4572], ["Ga", 0.1667, 0.8333, 0.4572], ["Ga", 0.0, 0.0, 0.4572], ["Ga", 0.1667, 0.3333, 0.4572], ["Ga", 0.3333, 0.6667, 0.4572], ["Ga", 0.3333, 0.1667, 0.4572], ["Ga", 0.5, 0.5, 0.4572], ["Ga", 0.6667, 0.8333, 0.4572], ["Ga", 0.5, 0.0, 0.4572], ["Ga", 0.6667, 0.3333, 0.4572], ["Ga", 0.8333, 0.6667, 0.4572], ["Ga", 0.8333, 0.1667, 0.4572], ["N", 0.1667, 0.6667, 0.4444], ["N", 0.3333, 1.0, 0.4444], ["N", 0.1667, 0.1667, 0.4444], ["N", 0.3333, 0.5, 0.4444], ["N", 0.5, 0.8333, 0.4444], ["N", 0.5, 0.3333, 0.4444], ["N", 0.6667, 0.6667, 0.4444], ["N", 0.8333, 1.0, 0.4444], ["N", 0.6667, 0.1667, 0.4444], ["N", 0.8333, 0.5, 0.4444], ["N", 0.0, 0.8333, 0.4444], ["N", 1.0, 0.3333, 0.4444], ["Ga", 0.1667, 0.6667, 0.4052], ["Ga", 0.3333, 1.0, 0.4052], ["Ga", 0.1667, 0.1667, 0.4052], ["Ga", 0.3333, 0.5, 0.4052], ["Ga", 0.5, 0.8333, 0.4052], ["Ga", 0.5, 0.3333, 0.4052], ["Ga", 0.6667, 0.6667, 0.4052], ["Ga", 0.8333, 1.0, 0.4052], ["Ga", 0.6667, 0.1667, 0.4052], ["Ga", 0.8333, 0.5, 0.4052], ["Ga", 0.0, 0.8333, 0.4052], ["Ga", 1.0, 0.3333, 0.4052], ["N", 0.0, 0.5, 0.3924], ["N", 0.1667, 0.8333, 0.3924], ["N", 0.0, 0.0, 0.3924], ["N", 0.1667, 0.3333, 0.3924], ["N", 0.3333, 0.6667, 0.3924], ["N", 0.3333, 0.1667, 0.3924], ["N", 0.5, 0.5, 0.3924], ["N", 0.6667, 0.8333, 0.3924], ["N", 0.5, 0.0, 0.3924], ["N", 0.6667, 0.3333, 0.3924], ["N", 0.8333, 0.6667, 0.3924], ["N", 0.8333, 0.1667, 0.3924], ["Ga", 0.0, 0.5, 0.3533], ["Ga", 0.1667, 0.8333, 0.3533], ["Ga", 0.0, 0.0, 0.3533], ["Ga", 0.1667, 0.3333, 0.3533], ["Ga", 0.3333, 0.6667, 0.3533], ["Ga", 0.3333, 0.1667, 0.3533], ["Ga", 0.5, 0.5, 0.3533], ["Ga", 0.6667, 0.8333, 0.3533], ["Ga", 0.5, 0.0, 0.3533], ["Ga", 0.6667, 0.3333, 0.3533], ["Ga", 0.8333, 0.6667, 0.3533], ["Ga", 0.8333, 0.1667, 0.3533], ["N", 0.1667, 0.6667, 0.3405], ["N", 0.3333, 1.0, 0.3405], ["N", 0.1667, 0.1667, 0.3405], ["N", 0.3333, 0.5, 0.3405], ["N", 0.5, 0.8333, 0.3405], ["N", 0.5, 0.3333, 0.3405], ["N", 0.6667, 0.6667, 0.3405], ["N", 0.8333, 1.0, 0.3405], ["N", 0.6667, 0.1667, 0.3405], ["N", 0.8333, 0.5, 0.3405], ["N", 0.0, 0.8333, 0.3405], ["N", 1.0, 0.3333, 0.3405], ["H", 0.3333, 1.0, 0.3201], ["H", 0.1667, 0.1667, 0.3201], ["H", 0.3333, 0.5, 0.3201], ["H", 0.5, 0.8333, 0.3201], ["H", 0.6667, 0.6667, 0.3201], ["H", 0.6667, 0.1667, 0.3201], ["H", 0.8333, 0.5, 0.3201], ["H", 0.0, 0.8333, 0.3201], ["H", 1.0, 0.3333, 0.3201], ["Ga", 0.9991, 0.4991, 0.9995], ["Ga", 0.1694, 0.8331, 0.0013], ["Ga", 0.9985, 0.9974, 0.0014], ["Ga", 0.1645, 0.3336, 0.0014], ["Ga", 0.3349, 0.6649, 0.9983], ["Ga", 0.3311, 0.1657, 0.0004], ["Ga", 0.4999, 0.4982, 0.0019], ["Ga", 0.6665, 0.835, 0.0001], ["Ga", 0.4991, 0.0003, 0.9971], ["Ga", 0.6668, 0.3331, 0.9984], ["Ga", 0.8339, 0.6667, 0.0019], ["Ga", 0.8327, 0.1658, 0.0002], ["N", 0.1672, 0.664, 0.0124], ["N", 0.3348, 0.001, 0.0126], ["N", 0.1641, 0.164, 0.0135], ["N", 0.3333, 0.4993, 0.0132], ["N", 0.4997, 0.8344, 0.0119], ["N", 0.5005, 0.3303, 0.0126], ["N", 0.6682, 0.6689, 0.0136], ["N", 0.8338, 1.0, 0.0127], ["N", 0.6649, 0.1659, 0.0122], ["N", 0.832, 0.4995, 0.0126], ["N", 0.0002, 0.8331, 0.0136], ["N", 0.9981, 0.3335, 0.0133], ["Ga", 0.1669, 0.6656, 0.0515], ["Ga", 0.3346, 0.0005, 0.0515], ["Ga", 0.1667, 0.1665, 0.0522], ["Ga", 0.3332, 0.5006, 0.0519], ["Ga", 0.4995, 0.8339, 0.0511], ["Ga", 0.5006, 0.3326, 0.0517], ["Ga", 0.667, 0.6675, 0.0523], ["Ga", 0.8332, 0.0002, 0.0519], ["Ga", 0.6656, 0.1662, 0.0511], ["Ga", 0.8329, 0.4992, 0.0517], ["Ga", 0.0002, 0.8335, 0.0524], ["Ga", 0.9995, 0.3335, 0.0519], ["N", 0.0, 0.5, 0.0647], ["N", 0.1667, 0.8333, 0.0647], ["N", 0.0, 0.0, 0.0647], ["N", 0.1667, 0.3333, 0.0647], ["N", 0.3333, 0.6667, 0.0647], ["N", 0.3333, 0.1667, 0.0647], ["N", 0.5, 0.5, 0.0647], ["N", 0.6667, 0.8333, 0.0647], ["N", 0.5, 0.0, 0.0647], ["N", 0.6667, 0.3333, 0.0647], ["N", 0.8333, 0.6667, 0.0647], ["N", 0.8333, 0.1667, 0.0647], ["Ga", 0.0, 0.5, 0.1039], ["Ga", 0.1667, 0.8333, 0.1039], ["Ga", 0.0, 0.0, 0.1039], ["Ga", 0.1667, 0.3333, 0.1039], ["Ga", 0.3333, 0.6667, 0.1039], ["Ga", 0.3333, 0.1667, 0.1039], ["Ga", 0.5, 0.5, 0.1039], ["Ga", 0.6667, 0.8333, 0.1039], ["Ga", 0.5, 0.0, 0.1039], ["Ga", 0.6667, 0.3333, 0.1039], ["Ga", 0.8333, 0.6667, 0.1039], ["Ga", 0.8333, 0.1667, 0.1039], ["N", 0.1667, 0.6667, 0.1167], ["N", 0.3333, 1.0, 0.1167], ["N", 0.1667, 0.1667, 0.1167], ["N", 0.3333, 0.5, 0.1167], ["N", 0.5, 0.8333, 0.1167], ["N", 0.5, 0.3333, 0.1167], ["N", 0.6667, 0.6667, 0.1167], ["N", 0.8333, 1.0, 0.1167], ["N", 0.6667, 0.1667, 0.1167], ["N", 0.8333, 0.5, 0.1167], ["N", 0.0, 0.8333, 0.1167], ["N", 1.0, 0.3333, 0.1167], ["Ga", 0.1667, 0.6667, 0.1558], ["Ga", 0.3333, 1.0, 0.1558], ["Ga", 0.1667, 0.1667, 0.1558], ["Ga", 0.3333, 0.5, 0.1558], ["Ga", 0.5, 0.8333, 0.1558], ["Ga", 0.5, 0.3333, 0.1558], ["Ga", 0.6667, 0.6667, 0.1558], ["Ga", 0.8333, 1.0, 0.1558], ["Ga", 0.6667, 0.1667, 0.1558], ["Ga", 0.8333, 0.5, 0.1558], ["Ga", 0.0, 0.8333, 0.1558], ["Ga", 1.0, 0.3333, 0.1558], ["N", 0.0, 0.5, 0.1686], ["N", 0.1667, 0.8333, 0.1686], ["N", 0.0, 0.0, 0.1686], ["N", 0.1667, 0.3333, 0.1686], ["N", 0.3333, 0.6667, 0.1686], ["N", 0.3333, 0.1667, 0.1686], ["N", 0.5, 0.5, 0.1686], ["N", 0.6667, 0.8333, 0.1686], ["N", 0.5, 0.0, 0.1686], ["N", 0.6667, 0.3333, 0.1686], ["N", 0.8333, 0.6667, 0.1686], ["N", 0.8333, 0.1667, 0.1686], ["Ga", 0.0, 0.5, 0.2077], ["Ga", 0.1667, 0.8333, 0.2077], ["Ga", 0.0, 0.0, 0.2077], ["Ga", 0.1667, 0.3333, 0.2077], ["Ga", 0.3333, 0.6667, 0.2077], ["Ga", 0.3333, 0.1667, 0.2077], ["Ga", 0.5, 0.5, 0.2077], ["Ga", 0.6667, 0.8333, 0.2077], ["Ga", 0.5, 0.0, 0.2077], ["Ga", 0.6667, 0.3333, 0.2077], ["Ga", 0.8333, 0.6667, 0.2077], ["Ga", 0.8333, 0.1667, 0.2077], ["N", 0.1667, 0.6667, 0.2205], ["N", 0.3333, 1.0, 0.2205], ["N", 0.1667, 0.1667, 0.2205], ["N", 0.3333, 0.5, 0.2205], ["N", 0.5, 0.8333, 0.2205], ["N", 0.5, 0.3333, 0.2205], ["N", 0.6667, 0.6667, 0.2205], ["N", 0.8333, 1.0, 0.2205], ["N", 0.6667, 0.1667, 0.2205], ["N", 0.8333, 0.5, 0.2205], ["N", 0.0, 0.8333, 0.2205], ["N", 1.0, 0.3333, 0.2205], ["H", 0.3333, 1.0, 0.2409], ["H", 0.1667, 0.1667, 0.2409], ["H", 0.3333, 0.5, 0.2409], ["H", 0.5, 0.8333, 0.2409], ["H", 0.6667, 0.6667, 0.2409], ["H", 0.6667, 0.1667, 0.2409], ["H", 0.8333, 0.5, 0.2409], ["H", 0.0, 0.8333, 0.2409], ["H", 1.0, 0.3333, 0.2409], ["O", 0.6011, 0.176, 0.838], ["Sr", 0.4905, 0.9172, 0.7676], ["O", 0.6657, 0.2088, 0.7823], ["Sr", 0.5111, 0.3302, 0.6313], ["O", 0.5294, 0.5155, 0.9661], ["O", 0.3053, 0.4729, 0.6987], ["O", 0.5495, 0.6543, 0.7562], ["O", 0.5056, 0.5062, 0.5999], ["O", 0.8387, 0.3079, 0.9163], ["Sr", 0.8714, 0.4109, 0.7658], ["Sr", 0.9507, 0.3297, 0.6282], ["O", 0.6387, 0.6343, 0.92], ["O", 0.1305, 0.187, 0.9194], ["O", 0.2615, 0.0855, 0.7116], ["O", 0.8576, 0.7983, 0.8616], ["O", 0.3075, 0.6661, 0.5959], ["Sr", 0.5166, 0.6377, 0.8069], ["O", 0.1485, 0.3267, 0.6002], ["O", 0.5398, 0.0078, 0.5978], ["O", 0.0952, 0.1083, 0.7987], ["Sr", 0.1369, 0.3066, 0.8253], ["Al", 0.8599, 0.7064, 0.7744], ["Sr", 0.1546, 0.6552, 0.9358], ["O", 0.4884, 0.9983, 0.9606], ["Sr", 0.5133, 0.8394, 0.934], ["O", 0.0108, 0.2083, 0.7381], ["Sr", 0.8697, 0.0856, 0.9227], ["Al", 0.2859, 0.5508, 0.8741], ["Sr", 0.1741, 0.6348, 0.8231], ["Al", 0.8344, 0.3207, 0.951], ["Sr", 0.2455, 0.6642, 0.6892], ["O", 0.947, 0.8538, 0.7529], ["Sr", 0.1944, 0.158, 0.7552], ["Sr", 0.1093, 0.1044, 0.6201], ["Al", 0.8312, 0.5183, 0.6092], ["O", 0.3325, 0.031, 0.7699], ["Al", 0.4835, 0.5612, 0.6884], ["O", 0.3096, 0.7532, 0.7362], ["O", 0.4457, 0.3518, 0.7553], ["O", 0.7915, 0.7679, 0.7996], ["O", 0.5544, 0.4607, 0.8255], ["O", 0.3106, 0.908, 0.673], ["Sr", 0.3274, 0.5109, 0.6267], ["Sr", 0.1018, 0.9112, 0.8774], ["O", 0.603, 0.5408, 0.7105], ["O", 0.684, 0.9544, 0.8868], ["O", 0.2778, 0.1331, 0.6544], ["Sr", 0.2976, 0.5379, 0.7482], ["Al", 0.6694, 0.669, 0.9538], ["O", 0.1598, 0.8126, 0.6], ["O", 0.7051, 0.0045, 0.7418], ["O", 0.6279, 0.958, 0.8112], ["O", 0.7598, 0.4653, 0.8727], ["O", 0.8312, 0.1714, 0.9636], ["Al", 0.2189, 0.2247, 0.8886], ["Al", 0.8662, 0.0342, 0.6613], ["O", 0.3355, 0.6563, 0.962], ["Al", 0.157, 0.1633, 0.9529], ["O", 0.144, 0.8218, 0.9654], ["O", 0.6797, 0.8519, 0.5972], ["O", 0.3309, 0.1535, 0.5989], ["Al", 0.6962, 0.1443, 0.8129], ["Sr", 0.8091, 0.6111, 0.8334], ["Sr", 0.8538, 0.9944, 0.8467], ["O", 0.9895, 0.5215, 0.5962], ["Sr", 0.8602, 0.3219, 0.8684], ["Al", 0.5799, 0.5196, 0.7461], ["O", 0.8378, 0.6943, 0.9636], ["Sr", 0.3453, 0.4738, 0.935], ["O", 0.3272, 0.6486, 0.9041], ["Al", 0.3413, 0.0791, 0.6814], ["Al", 0.6882, 0.0042, 0.6095], ["O", 0.3343, 0.1563, 0.8924], ["Sr", 0.1394, 0.919, 0.8033], ["Sr", 0.1556, 0.227, 0.6921], ["O", 0.7153, 0.0184, 0.6442], ["O", 0.0171, 0.1945, 0.6534], ["Sr", 0.5144, 0.1954, 0.734], ["O", 0.152, 0.607, 0.6419], ["O", 0.4065, 0.6699, 0.8497], ["O", 0.3203, 0.4088, 0.8819], ["O", 0.8758, 0.2168, 0.8212], ["O", 0.502, 0.5084, 0.6565], ["O", 0.8375, 0.6682, 0.597], ["O", 0.5258, 0.1822, 0.6845], ["Sr", 0.8052, 0.5461, 0.9167], ["O", 0.0147, 0.9929, 0.9618], ["O", 0.9037, 0.9012, 0.6533], ["Sr", 0.4762, 0.1687, 0.9356], ["O", 0.7938, 0.2841, 0.7226], ["Sr", 0.5738, 0.978, 0.6852], ["O", 0.2309, 0.8613, 0.8417], ["O", 0.1161, 0.4765, 0.8599], ["O", 0.2553, 0.5164, 0.795], ["O", 0.8188, 0.5207, 0.6439], ["Sr", 0.4893, 0.2581, 0.798], ["Sr", 0.0301, 0.7608, 0.658], ["O", 0.1594, 0.3112, 0.9654], ["O", 0.8317, 0.054, 0.6948], ["Sr", 0.6201, 0.7081, 0.8783], ["Sr", 0.147, 0.838, 0.7319], ["O", 0.0878, 0.1344, 0.8646], ["O", 0.3115, 0.1718, 0.9634], ["O", 0.0138, 0.7789, 0.9185], ["O", 0.7432, 0.544, 0.7578], ["O", 0.5357, 0.7419, 0.687], ["Sr", 0.5228, 0.3195, 0.8633], ["Al", 0.8421, 0.1526, 0.7247], ["Sr", 0.776, 0.4595, 0.6931], ["Sr", 0.4756, 0.9242, 0.854], ["Sr", 0.6943, 0.7042, 0.6306], ["Sr", 0.3564, 0.983, 0.6245], ["O", 0.9771, 0.6585, 0.7911], ["O", 0.9757, 0.4797, 0.9627], ["Sr", 0.8581, 0.0018, 0.7801], ["Sr", 0.7315, 0.8145, 0.7203], ["Al", 0.1566, 0.6552, 0.6088], ["O", 0.6968, 0.3566, 0.598], ["Al", 0.0064, 0.8306, 0.9511], ["O", 0.8375, 0.148, 0.5962], ["O", 0.6852, 0.333, 0.9609], ["O", 0.0118, 0.656, 0.6987], ["O", 0.6766, 0.8254, 0.963]]}, "definitions": "The barrier for holes is the channel's valence edge less the insulator's, and that for electrons is the insulator's conduction edge less the channel's. By our own rule, the glass's valence edge passes over one filled level for every 20 anions, which in oxides usually puts it 0.2 to 0.7 eV under the highest, and with nitrogen can put it further. Its conduction edge passes over up to as many empty levels that are spread over fewer than ten atoms.", "run_times": ["r²SCAN and HSE06 on the channel's crystal (4 atoms): 11 s on 16 vCPUs (Intel Xeon).", "melt, quench and vibrations of the glass with PET-MAD, 6 runs (114 atoms): 2,126 to 2,203 s each on 4 vCPUs (AMD EPYC).", "r²SCAN relaxation of the glass in the DFT code, 6 runs (114 atoms): 162 to 556 s each on 16 vCPUs (AMD EPYC, Intel Xeon).", "levels of the glass in the DFT code, once with HSE06 and twice with dielectric-dependent PBE0, 6 runs (114 atoms): 250 to 429 s each on 16 vCPUs (AMD EPYC).", "melt and quench of the insulator on the channel with PET-MAD, 10 runs (291 atoms): 1,224 to 3,970 s each on 16 vCPUs (AMD EPYC).", "r²SCAN relaxation of the stack in the DFT code, 10 runs (381 atoms): 335 to 844 s each on 16 vCPUs (AMD EPYC, Intel Xeon)."]}